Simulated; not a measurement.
{"formula": "Ca2ZnBiSb", "space_group": "Pmmn", "property": "spin–orbit splittings at the band edges", "method": {"name": "r²SCAN with spin–orbit coupling", "program": "dft", "known_error": "In our tests on 11 semiconductors with no atom heavier than tellurium, r²SCAN's split-off energies were typically 5% under the measured ones (in Carrier and Wei, arXiv:cond-mat/0403409), while its gaps are usually too narrow, and its spin splittings have had only one test against measurement (Sakano et al., arXiv:1205.3005)."}, "notes": ["The bands, and so the gap, were made self-consistent with spin–orbit coupling, with no atom moved.", "The remaining notes are on the crystal's structure and ground state.", "Without spin–orbit coupling, the gap in r²SCAN+rVV10 of a compound of Pb, Bi or Po can be far wider than the real one, as it is in PbTe and Bi₂Te₃."], "structure": {"origin_choice": 2, "cell": {"a": 4.529, "b": 8.059, "c": 7.843}, "sites": [["Ca", "4e", 0.25, 0.5088, 0.2242], ["Zn", "2a", 0.25, 0.25, 0.5887], ["Bi", "2b", 0.25, 0.75, 0.6039], ["Sb", "2a", 0.25, 0.25, 0.9191]], "relaxed_in": "r²SCAN+rVV10", "starting_structure": "a calculated one from the Alexandria database"}, "values": {"r²SCAN_gap_without_the_coupling_eV": 0.12, "r²SCAN_gap_with_the_coupling_eV": 0.0}, "ground_state": {"method": "r²SCAN+rVV10", "program": "dft", "energy_above_hull_meV_per_atom": 10, "magnetic_order": "none"}, "notes_on_the_results": {"notes": ["With the coupling any gap is under 0.05 eV in this functional, so there are no band edges to tell of.", "HSE06 with the coupling keeps a gap, of 0.17 eV."]}, "run_times": {"this_property": ["r²SCAN single point, 2 runs (10 atoms): 12 s (45 k-points) and 19 s (128 k-points) on 4 vCPUs (Intel Xeon).", "r²SCAN single point with band energies (10 atoms, 90 k-points, bands at 112 k-points): 8 s on 16 vCPUs (AMD EPYC).", "r²SCAN single point with band energies, 3 runs (10 atoms, 90 k-points): from 15 s (bands at 8 k-points) to 21 s (bands at 20 k-points) on 4 vCPUs (Intel Xeon), summing to 57 s.", "r²SCAN+SOC single point with band energies (10 atoms, 54 k-points, with a search for the band edges over many further k-points): 20 s on 16 vCPUs (AMD EPYC).", "Together these used 13 vCPU-minutes."]}}